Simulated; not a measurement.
{"formula": "RbKNa2Se2", "space_group": "P4mm", "property": "relaxed structure and formation energy", "method": {"name": "r²SCAN+rVV10", "program": "dft"}, "notes": ["A learned potential took the relaxation's first steps, and DFT finished it. No distortion of lower symmetry was looked for, except any that an order of spins or orbitals brings, so the crystal may be unstable against one.", "The hull is built from a list of measured and predicted phases of these elements, in the same method. Most of those were relaxed by a learned potential and then loosely by DFT, which in a few left the potential's cell as it was.", "A label such as Se1 counts that element's sites, in the structure's order.", "The formation energy is relative to bcc Rb, bcc K, bcc Na and trigonal Se.", "Our list of phases has no other structure of this formula, so none was compared.", "The gap in r²SCAN+rVV10 is typically 20 to 30% too narrow, by our tests."], "structure": {"cell": {"a": 4.776, "c": 7.732}, "sites": [["Rb", "1a", 0, 0, 0], ["K", "1b", 0.5, 0.5, 0.2994], ["Na", "2c", 0.5, 0, 0.6495], ["Se", "1a", 0, 0, 0.4359], ["Se", "1b", 0.5, 0.5, 0.8644]], "relaxed_in": "r²SCAN+rVV10", "before_relaxation": {"source": "a calculated one from the Open Quantum Materials Database", "space_group": "P4mm", "cell": {"a": 4.767, "c": 7.82}, "sites": [["Rb", "1a", 0, 0, 0], ["K", "1b", 0.5, 0.5, 0.2968], ["Na", "2c", 0.5, 0, 0.6478], ["Se", "1a", 0, 0, 0.4308], ["Se", "1b", 0.5, 0.5, 0.8666]]}}, "values": {"formation_energy_eV_per_atom": -1.304, "energy_above_hull_meV_per_atom": 9, "cohesive_energy_eV_per_atom": 2.87, "band_gap_eV": 2.59, "gap_is_direct": false, "least_direct_gap_eV": 2.63, "density_g_per_cm3": 3.09, "volume_Å3_per_atom": 29.4, "magnetic_order": "none", "dimensions_of_bonding": 3, "is_polar": true, "nearest_neighbours_Å": {"Na–Se": 2.9, "K–Se": 3.36, "Rb–Se": 3.37}, "neighbours": {"Rb": "5 Se (1 at 3.37 and 4 at 3.54 Å) [RbSe₅ square pyramid]", "K": "5 Se (1 at 3.36 and 4 at 3.54 Å) [KSe₅ square pyramid]", "Na": "4 Se (2 at 2.90 and 2 at 2.91 Å) [NaSe₄ tetrahedron]", "Se1": "4 Na at 2.90 Å, 1 Rb at 3.37 Å and 4 K at 3.54 Å", "Se2": "4 Na at 2.91 Å, 1 K at 3.36 Å and 4 Rb at 3.54 Å"}, "shortest_distances_of_other_pairs_Å": {"Na–Na": 3.38, "K–Na": 3.61, "Rb–Na": 3.61}, "lowest_mixture_of_other_formulas": [{"formula": "KNaSe", "space_group": "Pnma", "share_of_atoms": 0.5, "formation_energy_eV_per_atom": -1.317, "structure_is_from": "the Materials Project"}, {"formula": "RbNaSe", "space_group": "P4/nmm", "share_of_atoms": 0.5, "formation_energy_eV_per_atom": -1.309, "structure_is_by_analogy": true}], "energy_above_that_mixture_meV_per_atom": 9}, "notes_on_the_results": {"notes": ["Through its 4 Se, Na shares edges with 4 Na, and corners with 4 Na (Na–Se–Na 110 to 111°). That count leaves out Rb and K.", "No moments survive from a start with parallel spins.", "The band gap is indirect, from Z to Γ. The least direct gap lies at Γ."], "on_the_method": {"known_error": "On compounds with a large volume per atom in our tests, it missed measured formation enthalpies by 0.06 eV per atom and volumes by 1.7% on average. Its competing phases and elements may have used any of our builds. Put on one zero, their energies agreed within 0.13 meV per atom in nine of ten, but about one magnetic run in fifty ended in another state."}}, "run_times": {"relaxation_and_ground_state": ["The learned potential PET-MAD, first guess at the structure, which DFT may not use (6 atoms): 14 s on 4 vCPUs (AMD EPYC).", "r²SCAN+rVV10 single point, 2 runs (6 atoms): 13 s (75 k-points, spin-polarised) and 14 s (216 k-points) on 4 vCPUs (Intel Xeon).", "r²SCAN+rVV10 relaxation (6 atoms, 75 k-points, 5 steps): 16 s on 4 vCPUs (Intel Xeon).", "r²SCAN+rVV10 single point with band energies, 2 runs (6 atoms, 75 k-points): 13 s (bands at 59 k-points) and 14 s (bands at 11 k-points) on 4 vCPUs (Intel Xeon).", "Together these used 5.6 vCPU-minutes."]}}